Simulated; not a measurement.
{"formula": "Sr2Mg4GaSn3", "space_group": "P-4m2", "property": "optical response and colour of a metal", "method": {"name": "r²SCAN", "program": "dft", "known_error": "In our tests on 21 metals, its reflectance near 633 nm missed the measured one by 4 percentage points in the median, but by 19 to 28 in copper, TiN and AuAl₂, and in an earlier test by 38 in VN."}, "notes": ["The spectrum is that of independent particles, without local fields or spin–orbit coupling. The free electrons' damping isn't calculated, but taken as 0.1 eV. The transitions between bands are smeared by 0.1 eV, and their lifetimes, which would smooth peaks and dips, are left out.", "A reflectance is a flat surface's at normal incidence, and the colour is that of its mirror reflection in daylight. They and ε are means over polarisations. The film is free-standing and has that mean ε, and the sunlight is AM1.5G. The sphere is far smaller than the wavelength, and a value for a range is a mean over photon energy. The dip is the lowest clear local minimum from 390 to 750 nm, and its place is only rough.", "The lowest plasmon is taken as the first energy at which ε₁ rises through zero with an ε₂ under 2, or under 5 if that zero is sharp. The strongest peak of energy loss can lie far higher. Over 8 eV ε₁ often grazes zero, so the plasmon can be many eV wide, and another zero could have counted. Its energy hasn't been tested against measurement."], "values": {"unscreened_plasma_energy_of_free_electrons_eV": 3.95, "least_unscreened_plasma_energy_over_polarisations_eV": 0.93, "polarisation_of_plasmon_and_onset": "across c", "lowest_plasmon_eV": 11.71, "interband_onset_eV": null, "reflectance_percent": {"450 nm": 53, "550 nm": 49, "633 nm": 39, "650 nm": 39}, "permittivity_at_633_nm": {"ε1": 9.8, "ε2": 13}, "dip_in_reflectance": {"wavelength_nm": 650, "reflectance_percent": 39}, "interband_ε2": {"0.5 eV": 16, "0.75 eV": 9.4, "1 eV": 12, "1.25 eV": 11, "1.5 eV": 12, "2 eV": 13, "3 eV": 22, "5 eV": 4.6}, "colour_CIELAB": {"L*": 74, "a*": -4, "b*": -7, "C*": 8}, "sunlight_absorbed_by_an_opaque_piece_percent": 48, "daylight_through_a_10_nm_film_percent": 24, "width_of_hyperbolic_range_eV": 0.59, "absorption_of_a_small_sphere_in_water_um2_per_um3": {"400 to 700 nm": 11, "700 to 1350 nm": 8.2}, "mean_interband_ε2_from_800_to_2500_nm": 11}, "structure": {"cell": {"a": 4.702, "c": 12.209}, "sites": [["Sr", "2g", 0, 0.5, 0.2578], ["Mg", "1a", 0, 0, 0], ["Mg", "1b", 0.5, 0.5, 0], ["Mg", "2g", 0, 0.5, 0.6301], ["Ga", "1c", 0.5, 0.5, 0.5], ["Sn", "1d", 0, 0, 0.5], ["Sn", "2g", 0, 0.5, 0.8585]], "relaxed_in": "r²SCAN", "starting_structure": "a calculated one from the Alexandria database"}, "ground_state": {"method": "r²SCAN", "program": "dft", "energy_above_hull_meV_per_atom": 42, "magnetic_order": "none"}, "notes_on_the_results": {"notes": ["The free electrons' plasma energy is 3.95 eV (4.8 across c and 0.9 along c). The plasmon is given for light polarised across c, where the crystal conducts best. That polarisation's ε₁ first rises through zero at 1.64 eV, but with an ε₂ of 9.5 that is too damped to count as a plasmon. The lowest zero that is sharp, or has little loss, is the plasmon at 11.71 eV.", "Up to 8 eV, the mean ε₂ of the transitions between bands has a local peak of 22 at 2.9 eV. For light polarised across c, the ε₂ of the transitions between bands is already over 1 at 0.3 eV, the lowest energy that is looked at, so no onset is given. A clear window, in which it stays under 1 just above the plasmon, is looked for only where the plasmon lies under 5 eV.", "At 633 nm, by axis, ε is 5.7 + 8.4i across c and 18 + 23i along c. Depending on the polarisation, it reflects 33% across c and 51% along c, a contrast of 19 points by the unrounded values.", "Between 0.5 and 5 eV, a small sphere of it in water absorbs with its most prominent peak at 1.68 eV, where its cross-section for each volume is 12 μm² per μm³ and ε is 0.57 + 9.2i for the polarisation that absorbs most. By 5 eV that cross-section has risen further, to 104. The sphere's plasmon needs ε₁ near −3.5 and a small ε₂.", "From 0.3 eV, the lowest energy that is looked at, to 0.89 eV the crystal is hyperbolic: ε₁ is negative for one polarisation and positive for another, and in both larger in size than ε₂. The loss matters least at 0.77 eV, where ε is −27 + 15i across c and 17 + 9.1i along c. Its upper end is set by the negative ε₁, and just beyond it ε is −15 + 15i across c."]}, "run_times": {"this_property": ["r²SCAN single point with independent-particle optics (10 atoms, 256 k-points, 128-point k-mesh for the optics, 142 bands, k·p interpolation between the k-points): 1.9 min on 4 vCPUs (AMD EPYC)."]}}